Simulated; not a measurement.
{"material": "amorphous SiO₂/largely crystalline HfO₂ with an oxide layer of 75% P and 25% In", "family": "dipole layers between amorphous silica and largely crystalline hafnia", "design": {"dopant": "P", "codopant": "In", "share": 25}, "added_cations_1e14_per_cm2": {"In": 1.81, "P": 5.44}, "method": "Learned potentials made this structure. NEP89 quenched the two films, and PET-MAD relaxed them, and then, with every mass set to 25 u, melted the middle of the stack at 5000 K, held it at 3200 K for 4.5 ps, cooled it to 1400 K in 9 ps and then to 100 K, and relaxed it. r²SCAN at 500 eV (PAW, Γ point, dipole correction) then relaxed it for up to 12 steps, towards 0.12 eV/Å. Atoms tagged 0 stayed where the potentials put them, and those tagged 2 moved as one body. The undoped stacks' and crystalline oxides' values were calculated beforehand in the DFT code, with the same PAW files. A threshold shift is the vacuum step of a blank, which is the same stack with a layer of HfO₂, less this stack's. In trials with P alone, no chain of bonds joined the silica to the hafnia in 3 of 16 cells. The shift of such a cell is that of two separate faces with the oxide between them, and not of a bonded gate stack.", "check_against_measurements": "This method missed its check: for six elements, differences between mean shifts were 0.32 V off, where 0.25 was allowed and predicting no change gives 0.44. That supports a large change's direction, and not its size. The other quantities are unchecked. No measured shift was compared for In. No measured shift was compared for P.", "limits": "There is no silicon channel, gate metal or fixed charge, and the layer was put at the interface by hand. The potentials have no explicit long-range electrostatics. PET-MAD's energies favour large dipoles more than r²SCAN's do, so it probably exaggerates differences between layers. The slab's free faces can set its gap. The melt's height is fixed by an assumed volume for each oxide, which the added thickness mostly repeats.", "note": "This is one small glass. Its step scatters from glass to glass by 0.6 to 1.2 V, depending on the layer, so only the mean of many is a prediction. A state's shares are as the DFT code divides it among the atoms, and another division would give other shares.", "zero_of_the_shifts": "The blank only adds HfO₂ to HfO₂, which should shift nothing, yet its vacuum step lies 0.26 ± 0.05 V from that of the stack with no layer, for an unknown cause. So the zero of these shifts is unsure by about that much, and those from the blank were mostly more negative than the measured ones.", "threshold_shift_of_all_cells_V": {"mean": -0.354, "standard_error": 0.098, "cells": 124, "mean_from_the_stack_with_no_layer": -0.081}, "r2SCAN": {"vacuum_step_hafnia_less_silica_eV": -1.561, "slab_gap_eV": 4.161, "highest_filled_state_shares": {"O": 0.95, "Si": 0.0, "Hf": 0.05, "P": 0.0, "In": 0.0}, "lowest_empty_state_shares": {"O": 0.41, "Si": 0.0, "Hf": 0.59, "P": 0.0, "In": 0.0}, "threshold_shift_V": 0.285, "largest_force_left_eV_per_angstrom": 0.102, "dopants": {"In": {"effective_coordination_number": 4.82, "oxygen_bond_angstrom": 2.089, "share_of_its_oxygens_on_Si": 0.1, "share_of_its_oxygens_on_Hf": 0.1}, "P": {"effective_coordination_number": 3.9, "oxygen_bond_angstrom": 1.534, "share_of_its_oxygens_on_Si": 0.13, "share_of_its_oxygens_on_Hf": 0.48}}, "Si_O_Si_bridges": 46, "oxygens_on_one_Si": 4, "O_O_bonds": 0}, "structure_from_the_learned_potentials": {"cell_angstrom": [10.5, 10.5, 30.0], "elements": "O O O O O O Si O Si Si Si O O O O O Si Si Si O O O O O O Si Si Si O O O Si O O O O Si O O O O Si O O O O Si Si O O Si Si O O Si O O O O O Si Si Si Si O O O Si O O O Si O O Hf O O Hf Hf Hf O O O Hf O O O O Hf O O O Hf O O Hf O O O O Hf O Hf O O Hf O O O O O O Hf Hf Hf O Hf Hf O O O Hf Hf O Hf O O O Hf O Hf O O O O O O O O Hf Hf O O Hf O P O P O P O O O O In O O O P P O O In P O O O O O O", "tags": "01000110010010111010110110011101111010000110111101110000110000011010101022221112112112212212212122211122122221112211111112221112121121212122221111111111111111111111111111", "positions_angstrom": [[2.609, 7.785, 8.227], [7.083, 4.91, 11.484], [5.663, 5.964, 8.444], [4.306, 8.141, 6.279], [8.296, 1.01, 6.116], [6.97, 7.595, 11.879], [8.6, 1.162, 11.768], [8.242, 5.737, 7.439], [5.286, 4.387, 8.378], [10.123, 4.852, 11.778], [10.488, 8.053, 6.393], [6.395, 3.799, 7.368], [3.146, 3.102, 11.651], [2.153, 3.563, 5.659], [5.594, 3.684, 9.8], [1.134, 9.798, 9.471], [2.511, 4.554, 11.341], [8.825, 5.439, 5.953], [1.307, 8.232, 9.07], [3.838, 4.085, 7.716], [4.601, 1.173, 10.151], [3.434, 5.874, 11.58], [0.274, 1.742, 5.949], [7.801, 2.368, 10.95], [5.412, 9.402, 12.737], [6.728, 1.001, 6.446], [0.624, 3.317, 6.193], [3.887, 9.713, 13.131], [7.834, 6.807, 9.673], [9.458, 0.305, 10.678], [6.477, 1.127, 8.074], [5.632, 0.277, 9.24], [1.173, 4.874, 12.213], [6.481, 9.849, 10.317], [5.573, 2.629, 12.142], [6.797, 8.0, 7.463], [0.745, 3.528, 9.351], [1.538, 8.068, 5.875], [9.853, 0.628, 8.143], [2.889, 5.972, 6.204], [6.051, 10.086, 6.022], [3.158, 7.471, 11.312], [0.899, 1.948, 9.733], [4.785, 4.361, 5.299], [3.58, 0.698, 12.543], [2.037, 4.405, 9.79], [4.215, 1.882, 11.611], [0.096, 0.542, 9.553], [9.567, 6.902, 5.655], [10.035, 4.123, 10.306], [5.913, 8.715, 11.363], [7.776, 6.367, 11.218], [9.976, 4.324, 5.623], [4.895, 9.647, 8.343], [7.15, 6.618, 8.256], [6.222, 2.207, 5.462], [2.938, 8.5, 12.584], [1.735, 7.528, 10.486], [7.487, 4.775, 5.19], [0.604, 3.731, 7.747], [3.409, 4.463, 6.182], [5.507, 8.925, 7.025], [6.265, 3.812, 5.748], [6.558, 3.417, 11.103], [4.58, 8.007, 10.689], [0.049, 7.833, 8.045], [8.516, 2.476, 14.692], [2.859, 7.511, 6.643], [9.321, 6.257, 11.706], [9.984, 9.557, 6.044], [7.725, 0.382, 12.834], [9.77, 0.587, 6.536], [8.875, 3.652, 22.796], [1.882, 8.903, 22.803], [7.126, 10.317, 23.282], [3.626, 1.257, 24.81], [0.044, 5.56, 21.224], [3.564, 10.448, 19.27], [3.196, 3.745, 18.604], [5.377, 2.404, 24.384], [9.913, 8.464, 17.991], [8.909, 6.341, 18.908], [3.631, 8.948, 24.761], [0.253, 9.63, 19.477], [5.776, 6.038, 18.946], [1.879, 6.181, 22.994], [7.128, 6.508, 24.806], [2.078, 8.052, 19.23], [7.127, 5.067, 23.28], [1.878, 3.654, 22.799], [2.04, 5.411, 19.296], [5.38, 3.65, 22.797], [3.627, 10.316, 23.285], [7.083, 4.328, 17.523], [8.877, 8.901, 22.8], [6.913, 4.282, 19.473], [0.129, 6.508, 24.808], [5.376, 0.93, 22.996], [7.128, 1.258, 24.806], [7.329, 8.067, 20.533], [5.589, 5.281, 16.753], [8.802, 0.169, 19.035], [8.876, 2.405, 24.381], [3.629, 3.699, 24.755], [3.67, 6.293, 21.229], [1.88, 7.652, 24.386], [1.878, 0.931, 22.995], [0.127, 1.259, 24.808], [3.629, 6.506, 24.806], [5.039, 3.787, 19.896], [3.638, 5.53, 17.28], [3.387, 2.021, 19.662], [0.128, 10.318, 23.284], [3.628, 5.067, 23.28], [8.934, 6.898, 20.98], [7.49, 9.123, 15.219], [5.088, 1.963, 20.877], [2.145, 6.756, 17.682], [7.289, 0.107, 21.171], [1.679, 0.161, 18.812], [1.709, 3.186, 17.622], [5.378, 7.653, 24.382], [1.878, 2.404, 24.384], [0.127, 8.949, 24.759], [5.469, 6.989, 20.63], [3.838, 0.189, 21.243], [5.571, 0.783, 19.284], [8.877, 0.928, 22.993], [1.728, 6.678, 20.805], [5.376, 8.902, 22.797], [6.714, 9.643, 19.387], [7.076, 2.683, 20.834], [5.378, 6.179, 22.991], [10.385, 0.298, 21.102], [7.125, 8.95, 24.756], [0.048, 8.043, 20.733], [7.128, 3.701, 24.758], [4.931, 8.713, 19.672], [0.125, 3.7, 24.755], [0.127, 5.068, 23.281], [8.878, 7.653, 24.385], [8.878, 6.18, 22.994], [7.22, 5.55, 21.12], [8.694, 1.445, 20.836], [0.234, 6.275, 17.146], [9.521, 7.031, 17.678], [9.873, 1.828, 12.623], [3.011, 9.634, 16.052], [7.587, 1.119, 17.055], [8.825, 1.373, 17.867], [1.747, 10.425, 15.795], [3.228, 2.539, 15.128], [7.0, 8.717, 17.638], [9.362, 4.155, 13.061], [1.409, 1.948, 16.1], [5.52, 1.616, 15.243], [2.652, 8.157, 16.318], [8.507, 7.104, 16.471], [7.226, 8.096, 16.271], [4.633, 2.789, 15.614], [3.883, 10.147, 17.191], [10.108, 1.234, 17.125], [7.328, 0.75, 14.845], [9.692, 2.822, 13.815], [6.136, 7.081, 15.932], [4.615, 3.092, 17.174], [3.881, 9.664, 14.758], [8.774, 2.532, 18.931], [5.234, 4.149, 15.11], [0.495, 2.942, 14.547]]}, "structure_after_r2SCAN": {"cell_angstrom": [10.5, 10.5, 30.0], "elements": "O O O O O O Si O Si Si Si O O O O O Si Si Si O O O O O O Si Si Si O O O Si O O O O Si O O O O Si O O O O Si Si O O Si Si O O Si O O O O O Si Si Si Si O O O Si O O O Si O O Hf O O Hf Hf Hf O O O Hf O O O O Hf O O O Hf O O Hf O O O O Hf O Hf O O Hf O O O O O O Hf Hf Hf O Hf Hf O O O Hf Hf O Hf O O O Hf O Hf O O O O O O O O Hf Hf O O Hf O P O P O P O O O O In O O O P P O O In P O O O O O O", "tags": "01000110010010111010110110011101111010000110111101110000110000011010101022221112112112212212212122211122122221112211111112221112121121212122221111111111111111111111111111", "positions_angstrom": [[2.609, 7.785, 8.227], [7.069, 4.954, 11.484], [5.663, 5.964, 8.444], [4.306, 8.141, 6.279], [8.296, 1.01, 6.116], [6.96, 7.631, 11.877], [8.63, 1.232, 11.746], [8.242, 5.737, 7.439], [5.286, 4.387, 8.378], [10.132, 4.922, 11.743], [10.488, 8.053, 6.393], [6.395, 3.799, 7.368], [3.153, 3.152, 11.62], [2.153, 3.563, 5.659], [5.594, 3.698, 9.801], [1.151, 9.82, 9.453], [2.519, 4.604, 11.319], [8.825, 5.439, 5.953], [1.308, 8.248, 9.062], [3.838, 4.085, 7.716], [4.607, 1.192, 10.131], [3.449, 5.916, 11.561], [0.274, 1.742, 5.949], [7.818, 2.43, 10.937], [5.423, 9.482, 12.683], [6.728, 1.001, 6.446], [0.624, 3.317, 6.193], [3.895, 9.769, 13.074], [7.825, 6.836, 9.669], [9.487, 0.36, 10.677], [6.477, 1.127, 8.074], [5.633, 0.284, 9.228], [1.179, 4.94, 12.184], [6.508, 9.869, 10.287], [5.573, 2.649, 12.127], [6.797, 8.0, 7.463], [0.756, 3.556, 9.346], [1.538, 8.068, 5.875], [9.853, 0.628, 8.143], [2.889, 5.972, 6.204], [6.051, 10.086, 6.022], [3.167, 7.511, 11.294], [0.919, 1.976, 9.721], [4.785, 4.361, 5.299], [3.548, 0.742, 12.491], [2.042, 4.449, 9.771], [4.211, 1.921, 11.577], [0.116, 0.57, 9.542], [9.567, 6.902, 5.655], [10.045, 4.166, 10.288], [5.921, 8.753, 11.335], [7.768, 6.405, 11.214], [9.976, 4.324, 5.623], [4.895, 9.647, 8.343], [7.15, 6.618, 8.256], [6.222, 2.207, 5.462], [2.953, 8.533, 12.569], [1.735, 7.557, 10.484], [7.487, 4.775, 5.19], [0.604, 3.731, 7.747], [3.409, 4.463, 6.182], [5.507, 8.925, 7.025], [6.265, 3.812, 5.748], [6.558, 3.453, 11.103], [4.583, 8.052, 10.666], [0.049, 7.833, 8.045], [8.513, 2.574, 14.646], [2.859, 7.511, 6.643], [9.324, 6.321, 11.672], [9.984, 9.557, 6.044], [7.751, 0.448, 12.8], [9.77, 0.587, 6.536], [8.988, 3.806, 22.677], [1.996, 9.057, 22.684], [7.239, 10.47, 23.162], [3.739, 1.411, 24.691], [0.153, 5.681, 21.104], [3.662, 10.553, 19.172], [3.276, 3.838, 18.494], [5.49, 2.558, 24.265], [10.0, 8.564, 17.865], [8.994, 6.448, 18.785], [3.744, 9.102, 24.642], [0.325, 9.752, 19.356], [5.894, 6.157, 18.818], [1.992, 6.335, 22.874], [7.242, 6.661, 24.686], [2.182, 8.133, 19.102], [7.24, 5.22, 23.161], [1.991, 3.807, 22.68], [2.129, 5.506, 19.191], [5.494, 3.804, 22.678], [3.74, 10.47, 23.166], [7.149, 4.42, 17.381], [8.99, 9.055, 22.68], [7.024, 4.399, 19.334], [0.242, 6.661, 24.688], [5.489, 1.083, 22.876], [7.241, 1.412, 24.687], [7.447, 8.193, 20.414], [5.666, 5.382, 16.614], [8.888, 0.281, 18.93], [8.99, 2.558, 24.262], [3.742, 3.853, 24.636], [3.787, 6.388, 21.105], [1.993, 7.806, 24.266], [1.991, 1.085, 22.876], [0.24, 1.413, 24.689], [3.742, 6.659, 24.687], [5.162, 3.883, 19.733], [3.736, 5.641, 17.184], [3.481, 2.127, 19.566], [0.241, 10.472, 23.165], [3.741, 5.22, 23.16], [9.045, 7.015, 20.852], [7.578, 9.219, 15.119], [5.21, 2.078, 20.749], [2.219, 6.83, 17.56], [7.379, 0.258, 21.055], [1.77, 0.264, 18.726], [1.771, 3.294, 17.537], [5.492, 7.807, 24.262], [1.991, 2.558, 24.264], [0.24, 9.103, 24.64], [5.591, 7.094, 20.501], [3.951, 0.314, 21.138], [5.667, 0.896, 19.163], [8.991, 1.082, 22.874], [1.844, 6.785, 20.676], [5.489, 9.055, 22.677], [6.813, 9.76, 19.276], [7.192, 2.823, 20.733], [5.492, 6.332, 22.872], [10.483, 0.427, 20.982], [7.238, 9.104, 24.637], [0.151, 8.167, 20.613], [7.241, 3.854, 24.638], [5.037, 8.826, 19.574], [0.238, 3.854, 24.635], [0.24, 5.222, 23.162], [8.991, 7.807, 24.265], [8.992, 6.334, 22.874], [7.329, 5.67, 21.001], [8.799, 1.588, 20.724], [0.308, 6.364, 17.018], [9.604, 7.132, 17.548], [9.892, 1.913, 12.609], [3.048, 9.73, 15.973], [7.639, 1.198, 16.968], [8.891, 1.469, 17.751], [1.811, 10.555, 15.707], [3.256, 2.679, 14.995], [7.086, 8.809, 17.534], [9.349, 4.242, 13.02], [1.466, 2.072, 16.0], [5.522, 1.699, 15.127], [2.649, 8.264, 16.223], [8.58, 7.202, 16.351], [7.3, 8.192, 16.166], [4.665, 2.896, 15.486], [3.94, 10.217, 17.108], [10.164, 1.319, 16.997], [7.342, 0.836, 14.785], [9.693, 2.924, 13.781], [6.202, 7.189, 15.82], [4.653, 3.183, 17.044], [3.931, 9.74, 14.695], [8.848, 2.642, 18.794], [5.285, 4.243, 14.98], [0.487, 3.091, 14.515]]}, "run_times": ["melt and quench of 2 cells with the learned potential PET-MAD, 64 runs (170 atoms): 2,141 to 4,055 s each on 4 vCPUs (AMD EPYC, Intel Xeon).", "r²SCAN relaxation, 128 runs (170 atoms): 120 to 1,456 s each on 16 vCPUs (AMD EPYC, Intel Xeon).", "HSE06 single point, 4 runs (170 atoms): 403 to 1,291 s each on 16 vCPUs (AMD EPYC, Intel Xeon)."]}